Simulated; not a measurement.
{"formula": "Ba2MnHfO6", "space_group": "Fm-3m", "property": "band gap and magnetic moments under pressure", "method": {"name": "r²SCAN+U (U = 1.7 eV on Mn), from cells of slightly less and more volume with the shape and atoms relaxed, at 0 K", "program": "dft", "known_error": "In our tests of r²SCAN on nine mostly stiff crystals without moments, the gap's dE/d ln V was on average 1.0 eV from the measured one and its dE/dP 7 meV per GPa, though a soft crystal's error per GPa can be many times that, and those tests say nothing of a magnet's slopes."}, "notes": ["The slopes leave out spin–orbit coupling, which can change them.", "The remaining notes are on the crystal's structure and ground state.", "In our tests on oxides, the gap in r²SCAN with a U missed measured ones by 0.5 eV on average, and was about as often too wide as too narrow.", "r²SCAN+U can choose the wrong magnetic order, or give one to a crystal that really has none."], "caution": "The crystal's structure or ground state is in some doubt; see the notes after the results.", "values": {"gap_slope_with_pressure_meV_per_GPa": 47.3, "gap_slope_with_log_volume_eV": -8.2, "least_direct_gap_slope_with_log_volume_eV": -8.2, "log_moment_slope_with_log_volume": 0.62, "hydrostatic_bulk_modulus_GPa": 173}, "structure": {"cell": {"a": 8.058}, "sites": [["Ba", "8c", 0.25, 0.25, 0.25], ["Mn", "4a", 0, 0, 0], ["Hf", "4b", 0.5, 0.5, 0.5], ["O", "24e", 0.2409, 0, 0]], "relaxed_in": "r²SCAN+U (U = 1.7 eV on Mn)", "starting_structure": "a calculated one from the Alexandria database"}, "ground_state": {"method": "r²SCAN+U", "program": "dft", "energy_above_hull_meV_per_atom": 47, "band_gap_eV": 2.35, "band_gap_with_spin_orbit_eV": 2.32, "magnetic_order": "antiferromagnetic"}, "notes_on_the_results": {"notes": ["With 2% less and more volume (steps of 0.02 in ln V), and the shape and atoms relaxed, in the same magnetic order, the pressure changes by +3.63 and −3.30 GPa, which is a bulk modulus of 173 GPa.", "The r²SCAN+U gap changes by +165 meV when squeezed and by −163 meV when stretched, so dE/d ln V is −8.20 eV and dE/dP is 47.3 meV per GPa.", "The gap stays direct, so the least direct gap has nearly the same slope.", "The integral of the spin density's size, which is 0.35 μB per atom, changes by −1.16% when squeezed and by +1.31% when stretched, so d ln m/d ln V is 0.62.", "The remaining notes are on the crystal's structure and ground state.", "In rougher runs, whose k-points may differ, another magnetic order lies only 1.9 meV per Mn above the one that is given, and has a gap in r²SCAN+U that is about 0.4 eV narrower."]}, "run_times": {"this_property": ["r²SCAN+U relaxation in a fixed cell, 5 runs (20 atoms, 196 k-points, spin-polarised): from 17 s (1 step) to 42 s (3 steps) on 16 vCPUs (AMD EPYC), summing to 2.1 min.", "r²SCAN+U single point with band energies, 3 runs (20 atoms, 196 k-points, spin-polarised): from 14 s to 35 s (both of those: bands at 26 k-points) on 16 vCPUs (AMD EPYC), summing to 66 s.", "Together these used 52 vCPU-minutes."]}}